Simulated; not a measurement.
{"material": "amorphous Si₇₀Y₃₀ oxynitride with 36% N", "family": "silicate glasses and oxynitrides", "design": {"base": "Si", "second": "Y", "second_percent": 30, "third": null, "third_percent": 0, "fourth": null, "fourth_percent": 0, "nitrogen": 36}, "nominal_atomic_percent": {"N": 21.98, "O": 39.08, "Si": 27.26, "Y": 11.68}, "method": "One cell of this glass, which learned potentials quenched from the melt and DFT then relaxed. One cell's values scatter about the glass's. Springs kept the hot anions from pairing. So fast a quench leaves more disorder than a real glass has, and the composition may really crystallise or unmix. VASP then calculated the cells in r²SCAN+rVV10 at one k-point, without spin. A cell counts as relaxed if no force is over 0.15 eV/Å. A learned potential proposes how the ions follow a strain or a field, and directions in which it slides are pinned. That can leave one cell's modulus a fifth too high. The moduli are Voigt's averages, an upper bound. Neighbours are counted within 1.32 times the cation's usual distance to its three nearest anions, and their means are over the cations. The mean bond length averages each kind of bond's median. The formation energy is from the elements' crystals and molecules, whose runs had their own cutoff and k-meshes, with no correction. The electrons' responses are plain r²SCAN's. The spectrum is of independent electrons on a finer mesh, with the empty bands raised by HSE06's shift. Tauc's line is fitted where α is 30,000 to 200,000 per cm, and no gap is given where it ends well below the cells' lowest transitions. The index is at 633 nm, from ε∞ in a finite field, with that spectrum's dispersion.", "check_against_measurements": {"summary": "Against measurements on dense films and bulk glasses of oxides and oxynitrides, this method's mean error, and its root-mean-square error in a change, were: density 1% low and 5% (45 cases); Young's modulus 18% low and 21% (29 cases); index 1% high and 3% (34 cases); dielectric constant κ 3% low and 37% (76 cases); Tauc gap 13% low and 23% (31 cases, and 1 with no value). Over amorphous materials of all sorts, they were 1% high and 2% for 50 bond lengths, and 1% high and 13% for 53 coordination numbers. No formation energy or thermal conductivity was compared.", "properties": {"density": {"bar": "met", "least_change_taken_as_resolved": "12%"}, "Young's modulus": {"bar": "missed, with an error in a change of 21% (23% among films), against a bar of 11% and 64% for predicting no change", "least_change_taken_as_resolved": "26%"}, "refractive index": {"bar": "missed, with an error in a change of 4.1% among films, against a bar of 3.5% and 19% for predicting no change", "least_change_taken_as_resolved": "7%"}, "dielectric constant κ": {"bar": "missed, with an error in a change of 37% (45% among films), against a bar of 15% and 90% for predicting no change", "least_change_taken_as_resolved": "45%"}, "Tauc gap": {"bar": "missed, with an error in a change of 23%, against a bar of 9% and 39% for predicting no change", "least_change_taken_as_resolved": "26%"}, "mean bond length": {"bar": "missed, with an error in a change of 2.7% among films, against a bar of 2% and 22% for predicting no change", "least_change_taken_as_resolved": "4%"}, "mean coordination number": {"bar": "missed, with an error in a change of 13% (15% among films), against a bar of 10% and 69% for predicting no change", "least_change_taken_as_resolved": "17%"}}}, "atoms_in_the_cell": {"N": 21, "O": 39, "Si": 27, "Y": 11}, "density_g_per_cm3": 3.485, "youngs_modulus_gpa": 115.317, "mean_coordination": 4.711, "mean_bond_length_angstrom": 1.952, "formation_energy_ev_per_atom": -2.511, "static_dielectric_constant": 10.047, "refractive_index": 1.836, "tauc_gap_ev": 5.036, "bulk_modulus_gpa": 85.043, "shear_modulus_gpa": 45.258, "electronic_dielectric_constant": 3.289, "hse06_gap_between_levels_at_gamma_ev": 4.371, "failures": [], "structure_from_the_learned_potential": {"cubic_cell_side_angstrom": 10.844, "positions_angstrom": {"N": [[2.389, 3.964, 10.681], [7.596, 8.024, 2.154], [5.443, 0.794, 2.501], [10.11, 9.787, 8.616], [1.574, 6.015, 7.044], [4.576, 2.482, 4.731], [10.681, 2.068, 4.509], [3.554, 6.637, 0.56], [7.524, 4.045, 0.57], [9.068, 8.021, 10.643], [5.461, 9.304, 6.99], [0.376, 9.697, 0.259], [1.005, 7.589, 9.403], [1.363, 4.564, 4.661], [6.225, 5.674, 2.798], [1.08, 7.197, 4.602], [10.665, 3.818, 6.787], [9.275, 0.986, 10.659], [6.275, 6.43, 10.781], [8.462, 3.518, 8.472], [1.717, 10.653, 7.05]], "O": [[2.1, 2.462, 6.104], [2.972, 0.419, 3.865], [3.562, 8.742, 4.902], [8.757, 1.859, 6.386], [6.178, 0.173, 0.011], [7.86, 0.399, 8.554], [0.805, 5.757, 2.251], [0.055, 0.789, 2.141], [9.662, 6.154, 8.11], [10.342, 8.016, 2.509], [6.274, 4.841, 8.278], [4.027, 1.193, 7.118], [6.289, 2.392, 7.625], [3.752, 1.372, 0.399], [3.622, 10.249, 8.958], [4.888, 4.28, 0.852], [2.326, 1.701, 9.095], [3.149, 4.901, 2.517], [3.673, 6.022, 4.909], [8.392, 6.617, 4.553], [5.905, 8.397, 4.233], [1.307, 3.064, 2.472], [4.935, 8.16, 9.466], [3.087, 8.091, 7.637], [8.873, 5.668, 2.187], [4.076, 5.687, 8.981], [7.195, 4.285, 5.902], [8.932, 10.043, 1.701], [8.209, 0.391, 4.535], [10.288, 10.507, 5.828], [2.109, 8.175, 2.414], [9.985, 4.792, 10.772], [9.597, 3.121, 2.15], [4.392, 9.555, 1.084], [0.499, 8.408, 6.809], [5.404, 10.771, 4.894], [10.362, 1.503, 8.254], [4.573, 3.044, 9.396], [4.151, 3.944, 6.91]], "Si": [[2.073, 6.023, 5.398], [0.78, 3.206, 5.54], [0.21, 9.985, 7.231], [10.529, 8.662, 9.889], [4.714, 6.647, 10.161], [4.472, 1.002, 3.866], [3.192, 2.538, 10.217], [6.276, 5.098, 1.132], [3.708, 2.496, 6.171], [10.162, 0.038, 0.885], [3.366, 4.931, 0.838], [9.134, 8.375, 1.503], [9.414, 0.428, 9.087], [1.622, 4.549, 2.985], [4.316, 8.978, 8.15], [2.804, 0.547, 8.044], [4.861, 0.31, 1.006], [4.717, 4.322, 8.402], [5.034, 9.187, 5.365], [7.16, 3.727, 7.393], [10.797, 2.251, 2.795], [9.525, 1.002, 5.222], [9.621, 2.758, 7.527], [9.077, 4.364, 1.234], [1.563, 7.547, 7.768], [7.75, 6.53, 3.075], [0.845, 7.25, 2.948]], "Y": [[10.024, 6.104, 5.994], [0.642, 5.106, 9.084], [4.162, 7.327, 3.076], [7.233, 2.055, 10.114], [1.738, 9.796, 4.771], [6.771, 8.748, 10.829], [6.677, 0.559, 6.723], [2.438, 8.755, 0.268], [5.429, 4.56, 4.676], [7.043, 10.093, 3.18], [8.226, 5.642, 9.601]]}}, "structure_relaxed_by_dft": {"cubic_cell_side_angstrom": 10.815, "positions_angstrom": {"N": [[2.374, 3.941, 10.662], [7.561, 7.995, 2.131], [5.434, 0.839, 2.483], [10.067, 9.737, 8.58], [1.581, 5.987, 7.023], [4.62, 2.481, 4.748], [10.661, 2.07, 4.507], [3.532, 6.624, 0.558], [7.5, 4.03, 0.576], [9.055, 7.963, 10.605], [5.452, 9.28, 6.971], [0.369, 9.669, 0.251], [1.013, 7.57, 9.379], [1.351, 4.557, 4.645], [6.2, 5.66, 2.788], [1.093, 7.192, 4.582], [10.669, 3.798, 6.805], [9.242, 0.984, 10.625], [6.255, 6.426, 10.769], [8.468, 3.509, 8.473], [1.708, 10.615, 7.006]], "O": [[2.122, 2.455, 6.078], [2.967, 0.45, 3.845], [3.538, 8.742, 4.879], [8.726, 1.86, 6.371], [6.147, 0.169, 0.006], [7.813, 0.373, 8.527], [0.796, 5.746, 2.24], [0.04, 0.765, 2.157], [9.637, 6.15, 8.084], [10.307, 8.009, 2.512], [6.275, 4.834, 8.296], [4.037, 1.179, 7.109], [6.278, 2.409, 7.629], [3.695, 1.322, 0.398], [3.594, 10.213, 8.941], [4.866, 4.272, 0.845], [2.307, 1.707, 9.05], [3.14, 4.896, 2.515], [3.674, 6.013, 4.898], [8.353, 6.625, 4.543], [5.888, 8.357, 4.218], [1.31, 3.048, 2.451], [4.926, 8.145, 9.444], [3.089, 8.049, 7.607], [8.844, 5.653, 2.187], [4.065, 5.669, 8.962], [7.204, 4.304, 5.911], [8.888, 10.005, 1.669], [8.189, 0.415, 4.475], [10.231, 10.467, 5.806], [2.095, 8.175, 2.387], [9.972, 4.772, 10.752], [9.564, 3.102, 2.155], [4.415, 9.502, 1.132], [0.49, 8.362, 6.786], [5.389, 10.733, 4.857], [10.331, 1.466, 8.227], [4.572, 3.015, 9.4], [4.141, 3.933, 6.918]], "Si": [[2.076, 6.012, 5.384], [0.792, 3.202, 5.537], [0.201, 9.942, 7.197], [10.503, 8.622, 9.856], [4.698, 6.632, 10.141], [4.474, 1.026, 3.852], [3.169, 2.516, 10.199], [6.257, 5.082, 1.131], [3.726, 2.492, 6.167], [10.128, 0.036, 0.878], [3.345, 4.919, 0.836], [9.104, 8.334, 1.486], [9.369, 0.404, 9.059], [1.613, 4.535, 2.973], [4.303, 8.95, 8.124], [2.785, 0.54, 8.011], [4.84, 0.306, 1.017], [4.719, 4.3, 8.406], [5.018, 9.157, 5.348], [7.171, 3.737, 7.401], [10.774, 2.238, 2.794], [9.492, 1.005, 5.2], [9.609, 2.739, 7.519], [9.052, 4.344, 1.235], [1.565, 7.512, 7.75], [7.713, 6.522, 3.063], [0.842, 7.24, 2.935]], "Y": [[9.987, 6.128, 5.98], [0.641, 5.043, 9.04], [4.161, 7.328, 3.038], [7.184, 2.059, 10.078], [1.714, 9.78, 4.702], [6.761, 8.749, 10.779], [6.632, 0.584, 6.689], [2.44, 8.752, 0.253], [5.44, 4.576, 4.681], [7.017, 10.069, 3.149], [8.225, 5.667, 9.599]]}}, "run_times": ["melt and quench on the learned potential PET-MAD-S 1.6 (with VASP's single points, to correct its pressure), 6 runs (95 to 100 atoms): 6,658 to 11,149 s each on 4 vCPUs (AMD EPYC).", "r²SCAN+rVV10 relaxation in VASP, 6 runs (95 to 100 atoms): 367 to 557 s each on 16 vCPUs (AMD EPYC).", "r²SCAN response to a field in VASP, 4 runs (98 to 100 atoms): 1,432 to 2,066 s each on 16 vCPUs (AMD EPYC).", "r²SCAN+rVV10 force constants in VASP, 4 runs (98 to 100 atoms): 407 to 1,090 s each on 16 vCPUs (AMD EPYC).", "r²SCAN+rVV10 elastic constants in VASP, 6 runs (95 to 100 atoms): 766 to 2,733 s each on 16 vCPUs (AMD EPYC).", "HSE06 levels in VASP, 4 runs (98 to 100 atoms): 116 to 203 s each on 16 vCPUs (AMD EPYC, Intel Xeon).", "r²SCAN optical spectrum in VASP, 4 runs (98 to 100 atoms): 545 to 874 s each on 16 vCPUs (AMD EPYC)."]}